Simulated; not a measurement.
{"formula": "Mg3Nb2O8", "space_group": "C2/m", "property": "lattice thermal conductivity", "of": {"temperature_K": 600}, "method": {"name": "the phonons' Boltzmann equation with three-phonon, four-phonon and isotope scattering, and wave-like tunnelling between branches, on forces from r²SCAN", "program": "The DFT code, phono3py 4.13 and FourPhonon 1.3, with our own scripts for the force constants", "known_error": "In our test of r²SCAN near 300 K on 44 crystals that are bonded in three dimensions, it lay typically 13% above single crystals' measured values and 50% above polycrystals', and one in ten was off by a factor of 2."}, "notes": ["The crystal is taken as perfectly ordered, and any mixing of its elements on one kind of site, as in a solid solution, would usually lower the conductivity, and greatly if their masses differ widely.", "The conductivity is a mean over directions, for the perfect lattice as it is at 0 K, whether or not that survives to this temperature.", "The force constants were fitted to the forces in 108 randomly displaced supercells, with Born charges found by perturbation theory with r²SCAN.", "The strongest bonds set the cubic forces' share, which says little of a loosely held atom.", "The carriers' medians are weighted by the heat that each mode carries, and that of the free path needn't be the product of the other two. These medians follow whichever modes still carry the heat, so more scattering can raise them.", "Branches are counted from the lowest at each wavevector.", "The phonons' mesh has 630 wavevectors, and a listed mode's share of the heat is that of all its equivalent wavevectors together. The modes nearest Γ also stand for the longer waves that the mesh misses, so their shares, and those of the lowest frequencies, depend on the mesh.", "Tunnelling between branches is in the conductivity, and is left out of the shares of the heat and of the medians.", "The grains' walls are taken to scatter every phonon. The values by axis within one grain have the bulk crystal's tunnelling.", "An element's sites are numbered in the order in which the structure lists them.", "Wavevectors q are in the reciprocal axes of the conventional cell.", "The remaining notes are on the crystal's structure and ground state.", "In a wide-gap oxide of Ti, V, Nb, Ta, Mo or W, the gap in r²SCAN is typically 0 to 15% below the measured edge of absorption, by our tests."], "values": {"conductivity_W_per_m_K": 5.3, "conductivity_by_axis_W_per_m_K": {"a": 5.5, "b": 5.4, "c": 5.2}, "principal_conductivities_W_per_m_K": [4.8, 5.4, 5.6], "isotopically_pure_conductivity_W_per_m_K": 5.3, "conductivity_in_100_nm_grains_W_per_m_K": 4.1, "conductivity_by_axis_within_one_100_nm_grain_W_per_m_K": {"a": 4.0, "b": 4.2, "c": 4.2}, "frequency_below_which_heat_is_carried_in_100_nm_grains_cm-1": {"50%": 93, "90%": 293}, "percent_of_heat_by_the_lowest_three_branches_in_100_nm_grains": 70, "lattice_thermal_diffusivity_mm2_per_s": 1.6, "isochoric_heat_capacity_MJ_per_m3_K": 3.21, "heat_carriers": {"median_free_path_nm": 22, "median_speed_km_per_s": 3.8, "median_lifetime_ps": 5.2, "percent_of_heat_capacity_that_carries_half_the_heat": 0.71}, "frequency_below_which_heat_is_carried_cm-1": {"50%": 79, "90%": 253}, "percent_of_heat_by_frequency_cm-1": {"0 to 50": 24, "50 to 100": 40, "100 to 150": 16, "150 to 200": 5, "200 to 250": 4, "250 to 300": 3, "300 to 350": 2, "350 to 400": 1, "over 400": 4}, "percent_of_heat_by_branch": {"1": 21, "2": 36, "3": 21, "4": 2, "5": 2, "6": 2, "7 to 39": 16}, "modes_that_carry_the_most_heat": [{"branch": 2, "at": "q = (0, 1/7, 0)", "equivalent_wavevectors": 2, "frequency_cm-1": 35, "speed_km_per_s": 4.5, "lifetime_ps": 45, "percent_of_heat": 3.4}, {"branch": 3, "at": "q = (1/5, 0, 0)", "equivalent_wavevectors": 2, "frequency_cm-1": 52, "speed_km_per_s": 7.5, "lifetime_ps": 18, "percent_of_heat": 3.1}, {"branch": 2, "at": "q = (1/5, 0, −1/9)", "equivalent_wavevectors": 2, "frequency_cm-1": 36, "speed_km_per_s": 4.4, "lifetime_ps": 42, "percent_of_heat": 2.7}, {"branch": 2, "at": "q = (1/5, 1/7, 0)", "equivalent_wavevectors": 4, "frequency_cm-1": 44, "speed_km_per_s": 4.4, "lifetime_ps": 22, "percent_of_heat": 2.5}, {"branch": 1, "at": "q = (1/5, 0, −1/9)", "equivalent_wavevectors": 2, "frequency_cm-1": 30, "speed_km_per_s": 4.0, "lifetime_ps": 39, "percent_of_heat": 2.1}, {"branch": 3, "at": "q = (0, 1/7, 0)", "equivalent_wavevectors": 2, "frequency_cm-1": 54, "speed_km_per_s": 6.7, "lifetime_ps": 12, "percent_of_heat": 2.1}, {"branch": 3, "at": "q = (1/5, 1/7, 0)", "equivalent_wavevectors": 4, "frequency_cm-1": 70, "speed_km_per_s": 6.6, "lifetime_ps": 7.3, "percent_of_heat": 1.9}, {"branch": 3, "at": "q = (1/5, 1/7, −1/9)", "equivalent_wavevectors": 4, "frequency_cm-1": 82, "speed_km_per_s": 6.8, "lifetime_ps": 6.5, "percent_of_heat": 1.8}], "heat_capacity_weighted_anharmonic_linewidth_percent_of_frequency": 3.6, "cubic_forces_at_classical_thermal_displacements_percent_of_harmonic": 21, "four_phonon_percent_of_heat_carrying_phonons_scattering": 6, "tunnelling_percent_of_conductivity": 13}, "structure": {"cell": {"a": 10.475, "b": 6.077, "c": 5.173, "beta": 111.57}, "sites": [["Mg", "2a", 0, 0, 0], ["Mg", "4h", 0, 0.2569, 0.5], ["Nb", "4i", 0.3113, 0, 0.8488], ["O", "4i", 0.1157, 0, 0.7447], ["O", "4i", 0.3834, 0, 0.2315], ["O", "8j", 0.1182, 0.2521, 0.2545]], "relaxed_in": "r²SCAN", "starting_structure": "a calculated one from the Alexandria database"}, "ground_state": {"method": "r²SCAN", "program": "dft", "energy_above_hull_meV_per_atom": 47, "magnetic_order": "none"}, "notes_on_the_results": {"notes": ["The direction of the lowest principal value lies 26° from the normal to a and b.", "The conductivity would be 6% higher without four-phonon scattering, and unchanged in the relaxation-time approximation.", "Our own correction for the longest sound waves, which phono3py's mesh samples poorly, gives 13% of the conductivity.", "Tunnelling isn't calculated again for the mean values without four-phonon scattering, with one isotope of each element and in grains, but is held at 0.70 W/(m K).", "By the fitted force constants, the lowest optical mode at Γ is 125 cm⁻¹, moving the atoms mostly along b, with 67% of its kinetic energy on Nb and 23% on O (18% on O3); and the lowest mode of the waves that double the cell, at the zone-boundary point q = (1, 0, 0), is 67 cm⁻¹, moving the atoms mostly along c, with 53% of its kinetic energy on Nb, 31% on O (17% on O3 and 12% on O2) and 17% on Mg (12% on Mg2).", "A separate calculation of its harmonic spectrum, by frozen waves, found no imaginary mode at its own wavevectors."]}, "run_times": {"this_property": ["Drawing of randomly displaced supercells: 2 s on 4 vCPUs (Intel Xeon).", "r²SCAN single point, 76 runs: from 9 s (39 atoms, 4 k-points) to 25 s (52 atoms, 2×2×2 k-mesh) on 4 vCPUs (AMD EPYC), summing to 22 min.", "r²SCAN single point, 36 runs: from 9 s (39 atoms, 18 k-points) to 21 s (65 atoms, 9 k-points) on 16 vCPUs, summing to 6.9 min.", "r²SCAN DFPT permittivity and Born charges with their ground state (13 atoms, 64 k-points, further k-points of its own for the field's response): 7 s on 16 vCPUs (Intel Xeon).", "phono3py and FourPhonon, phonon Boltzmann transport with three-phonon scattering and randomly sampled four-phonon processes, after a fit of force constants to given forces (13 atoms, 630 three-phonon q-points): 6.5 min on 16 vCPUs (AMD EPYC).", "Together these used 5.0 vCPU-hours."]}}